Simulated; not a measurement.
{"formula": "Pd2Pt5Cu2", "space_group": "C2/m", "property": "optical response and colour of a metal", "method": {"name": "r²SCAN", "program": "dft", "known_error": "In our tests on 21 metals, its reflectance near 633 nm missed the measured one by 4 percentage points in the median, but by 19 to 28 in copper, TiN and AuAl₂, and in an earlier test by 38 in VN."}, "notes": ["The spectrum is that of independent particles, without local fields or spin–orbit coupling. The free electrons' damping isn't calculated, but taken as 0.1 eV. The transitions between bands are smeared by 0.1 eV, and their lifetimes, which would smooth peaks and dips, are left out.", "A reflectance is a flat surface's at normal incidence, and the colour is that of its mirror reflection in daylight. They and ε are means over polarisations. The film is free-standing and has that mean ε, and the sunlight is AM1.5G. The sphere is far smaller than the wavelength, and a value for a range is a mean over photon energy.", "r²SCAN puts the filled d bands of Cu too high, so any transitions from them begin too low, in a true metal by some tenths of an eV.", "The lowest plasmon is taken as the first energy at which ε₁ rises through zero with an ε₂ under 2, or under 5 if that zero is sharp."], "structure": {"cell": {"a": 11.543, "b": 3.889, "c": 6.1, "beta": 108.45}, "sites": [["Pd", "4i", 0.3324, 0, 0.0012], ["Pt", "2a", 0, 0, 0], ["Pt", "4i", 0.1156, 0, 0.6607], ["Pt", "4i", 0.439, 0, 0.6623], ["Cu", "4i", 0.2223, 0, 0.3353]], "relaxed_in": "r²SCAN", "starting_structure": "a calculated one from the Alexandria database"}, "values": {"unscreened_plasma_energy_of_free_electrons_eV": 4.56, "least_unscreened_plasma_energy_over_polarisations_eV": 3.79, "polarisation_of_plasmon_and_onset": "in the direction in which the crystal conducts best", "lowest_plasmon_eV": null, "interband_onset_eV": null, "reflectance_percent": {"450 nm": 66, "550 nm": 71, "633 nm": 74, "650 nm": 74}, "permittivity_at_633_nm": {"ε1": -19, "ε2": 22}, "interband_ε2": {"0.5 eV": 182, "0.75 eV": 101, "1 eV": 63, "1.25 eV": 42, "1.5 eV": 33, "2 eV": 21, "3 eV": 11, "5 eV": 4.7}, "plasmonic_quality_−ε1/ε2_at_633_nm": 0.87, "colour_CIELAB": {"L*": 87, "a*": 1, "b*": 4, "C*": 4}, "sunlight_absorbed_by_an_opaque_piece_percent": 25, "daylight_through_a_10_nm_film_percent": 20, "width_of_hyperbolic_range_eV": 0.0, "absorption_of_a_small_sphere_in_water_um2_per_um3": {"400 to 700 nm": 14, "700 to 1350 nm": 2.5}, "mean_interband_ε2_from_800_to_2500_nm": 75}, "ground_state": {"method": "r²SCAN", "program": "dft", "energy_above_hull_meV_per_atom": 38, "magnetic_order": "none"}, "notes_on_the_results": {"notes": ["The free electrons' plasma energy is 4.56 eV (5.2 along b, 4.6 at 5° from a and 3.8 nearly perpendicular to the ab plane). The plasmon is given for light polarised in the direction in which the crystal conducts best. That polarisation's ε₁ first rises through zero at 6.09 eV, but with an ε₂ of 4.1 that is too damped to count as a plasmon. With such a loss a zero counts only if its width is under a fifth of its energy, and this one's width is more than that energy. That polarisation has no plasmon up to 24 eV.", "For light polarised in the direction in which the crystal conducts best, the ε₂ of the transitions between bands is already over 1 at 0.3 eV, the lowest energy that is looked at, so no onset is given.", "At 633 nm, depending on the polarisation, the reflectance runs from 72 to 75%, a contrast of 3 points.", "The absorption of a small sphere of it in water has no strong, clear peak between 0.5 and 5 eV, but rises to 108 μm² per μm³ by 5 eV. The sphere's plasmon needs ε₁ near −3.5 and a small ε₂.", "From 6.09 eV to 6.66 eV, ε₁ is negative for one polarisation and positive for another, and that is the widest of several such stretches. But to count as hyperbolic it has to be larger in size than ε₂ in both, and no such range is 0.05 eV wide. Within that stretch it comes nearest at 6.32 eV, where ε is −0.39 + 4.4i at 36° from a and 0.09 + 4.3i along b."]}, "run_times": {"this_property": ["r²SCAN single point with independent-particle optics (9 atoms, 525 k-points, 160 bands, k·p interpolation between the k-points): 4.4 min on 4 vCPUs (AMD EPYC)."]}}